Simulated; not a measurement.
{"formula": "WMo2Fe", "space_group": "Cmm2", "property": "altermagnetism and spin splitting", "method": {"name": "r²SCAN", "program": "dft", "known_error": "Its classing of a given order agreed with a second analysis for all 137 antiferromagnets in our tests, so it is as sure as the calculated order and structure."}, "notes": ["The values leave out spin–orbit coupling.", "The remaining notes are on the crystal's structure and ground state.", "r²SCAN puts the magnetic metals Cr, Fe and Co too low in energy beside many of their compounds, so one that has been made can seem unstable, most of all where that element is among its competing phases.", "r²SCAN can give a metal moments that are too large, or that the real one lacks, and can choose the wrong order."], "structure": {"cell": {"a": 3.148, "b": 4.342, "c": 8.673}, "sites": [["W", "2a", 0, 0, 0], ["Mo", "2a", 0, 0, 0.4805], ["Mo", "2b", 0, 0.5, 0.7398], ["Fe", "2b", 0, 0.5, 0.2403]], "relaxed_in": "r²SCAN", "starting_structure": "a calculated one from the Alexandria database"}, "values": {"is_altermagnet": false, "largest_spin_moment_within_a_sphere_μB": 2.7}, "ground_state": {"method": "r²SCAN", "program": "dft", "energy_above_hull_meV_per_atom": 100, "magnetic_order": "antiferromagnetic"}, "notes_on_the_results": {"notes": ["In the calculated order, spins are parallel out to 8.16 Å, and opposed in half of the Fe–Fe pairs at 8.68 Å and in all at 9.08 Å. The real crystal's pattern can be another.", "It isn't an altermagnet, since a translation takes one spin's atoms to the other's, which makes the two spins' bands the same at every k-point. None of the orders that were searched is one."]}}